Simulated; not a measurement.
{"formula": "Rh3InGa2", "space_group": "P4/mmm", "property": "relaxed structure and formation energy", "method": {"name": "r²SCAN", "program": "dft", "known_error": "On alloys and other crystals with few anions or none in our tests, it missed measured formation enthalpies by 0.05 eV per atom and volumes by 1.5% on average. Its competing phases and elements may have used any of our builds. Put on one zero, their energies agreed within 0.13 meV per atom in nine of ten, but about one magnetic run in fifty ended in another state."}, "notes": ["A learned potential took the relaxation's first steps, and DFT finished it. No distortion of lower symmetry was looked for, except any that an order of spins or orbitals brings, so the crystal may be unstable against one.", "The hull is built from a list of measured and predicted phases of these elements, in the same method. Most of those were relaxed by a learned potential and then loosely by DFT, which in a few left the potential's cell as it was.", "In our tests the cohesive energies of 22 transition metals missed by 0.4 eV per atom on average, and a compound carries its elements' errors in proportion.", "The states at the Fermi level are averaged over about 0.1 eV.", "A label such as Rh1 counts that element's sites, in the structure's order.", "The formation energy is relative to fcc Rh, tetragonal In and α-Ga.", "Our list of phases has no other structure of this formula, so none was compared."], "structure": {"cell": {"a": 2.988, "c": 9.753}, "sites": [["Rh", "1a", 0, 0, 0], ["Rh", "2g", 0, 0, 0.3068], ["In", "1d", 0.5, 0.5, 0.5], ["Ga", "2h", 0.5, 0.5, 0.1579]], "relaxed_in": "r²SCAN", "before_relaxation": {"source": "a calculated one from the Alexandria database", "space_group": "P4/mmm", "cell": {"a": 3.02, "c": 9.861}, "sites": [["Rh", "1a", 0, 0, 0], ["Rh", "2g", 0, 0, 0.3074], ["In", "1d", 0.5, 0.5, 0.5], ["Ga", "2h", 0.5, 0.5, 0.1581]]}}, "values": {"formation_energy_eV_per_atom": -0.662, "energy_above_hull_meV_per_atom": 1, "cohesive_energy_eV_per_atom": 4.73, "band_gap_eV": 0.0, "states_at_fermi_level_per_eV_per_atom": 0.27, "unenhanced_sommerfeld_coefficient_mJ_per_K2_per_mol_of_atoms": 0.65, "density_g_per_cm3": 10.73, "volume_Å3_per_atom": 14.52, "magnetic_order": "none", "dimensions_of_bonding": 3, "is_polar": false, "nearest_neighbours_Å": {"Rh–Ga": 2.56, "Rh–In": 2.83}, "neighbours": {"Rh1": "8 Ga at 2.61 Å and 6 Rh at 2.99 Å", "Rh2": "4 Ga at 2.56 Å, 4 In at 2.83 Å and 5 Rh at 2.99 Å", "In": "8 Rh at 2.83 Å and 4 In at 2.99 Å", "Ga": "8 Rh (4 at 2.56 and 4 at 2.61 Å) and 4 Ga at 2.99 Å"}, "shortest_distances_of_other_pairs_Å": {"In–Ga": 3.34}, "lowest_mixture_of_other_formulas": [{"formula": "Rh5InGa4", "space_group": "P4/mmm", "share_of_atoms": 0.833, "formation_energy_eV_per_atom": -0.693, "structure_is_from": "OQMD"}, {"formula": "RhIn", "space_group": "Pm-3m", "share_of_atoms": 0.167, "formation_energy_eV_per_atom": -0.515, "structure_is_from": "the Materials Project"}], "energy_above_that_mixture_meV_per_atom": 1}, "notes_on_the_results": {"notes": ["The relaxed crystal is itself among the listed phases, one from Alexandria.", "No lower state came from starting with parallel spins."]}, "run_times": {"relaxation_and_ground_state": ["The learned potential PET-MAD, first guess at the structure, which DFT may not use (6 atoms): 17 s on 4 vCPUs (AMD EPYC).", "r²SCAN single point, 5 runs (6 atoms): from 6 s (392 k-points, light settings) to 10 s (1,014 k-points) on 4 vCPUs (AMD EPYC), summing to 41 s.", "r²SCAN relaxation (6 atoms, 486 k-points, 5 steps): 14 s on 4 vCPUs (AMD EPYC).", "r²SCAN single point with band energies (6 atoms, 486 k-points, bands at 241 k-points): 10 s on 4 vCPUs (AMD EPYC).", "Together these used 5.5 vCPU-minutes."]}}